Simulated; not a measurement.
{"formula": "KMnPuBr6", "space_group": "P-31c", "property": "band gap", "method": {"name": "HSE06, without phonons or spin–orbit coupling", "program": "dft", "known_error": "We have no test on such magnets, and in our tests on four magnetic dioxides of actinides HSE06 missed the measured gap by 0.3 eV on average."}, "notes": ["Excitations within a partly filled d shell can absorb light far below this gap.", "Spin–orbit coupling, which is left out, splits a partly filled f shell, and may change this gap markedly.", "The remaining notes are on the crystal's structure and ground state.", "A partly filled 5f shell has several states in r²SCAN, and a calculation can end in one that is up to 0.1 eV per atom above the lowest, with another gap and another ranking of the magnetic orders.", "r²SCAN puts the filled 5f levels of plutonium too high and the empty ones too low, so the real gap may be much wider than r²SCAN's, as it was by 1.5 to 2 eV in our tests of three dioxides.", "r²SCAN+U+rVV10 can choose the wrong magnetic order, or give one to a crystal that really has none."], "caution": "The crystal's structure or ground state is in some doubt; see the notes after the results.", "structure": {"cell": {"a": 7.208, "c": 13.679}, "sites": [["K", "2b", 0, 0, 0], ["Mn", "2c", "1/3", "2/3", 0.25], ["Pu", "2d", "2/3", "1/3", 0.25], ["Br", "12i", 0.0187, 0.3759, 0.1342]], "relaxed_in": "r²SCAN+U+rVV10 (U = 1.7 eV on Mn)", "starting_structure": "a calculated one from the Alexandria database"}, "values": {"band_gap_eV": 3.39, "gap_type": "indirect", "valence_top_at": "Γ", "conduction_bottom_at": "M", "least_direct_gap_eV": 3.46, "least_direct_gap_at": "A", "band_gap_with_spin_orbit_eV": null, "sizes_of_the_largest_moments_within_atomic_spheres_μB": {"Pu": 4.79, "Mn": 4.57}}, "ground_state": {"method": "r²SCAN+U+rVV10", "program": "dft", "energy_above_hull_meV_per_atom": 44, "band_gap_eV": 1.12, "band_gap_with_spin_orbit_eV": 0.9, "magnetic_order": "antiferromagnetic"}, "notes_on_the_results": {"notes": ["HSE06 with spin–orbit coupling isn't set up here for magnets. The change that the coupling makes in r²SCAN+U+rVV10 would leave a gap of 3.17 eV, but what it does to this partly filled shell there needn't hold in HSE06.", "The remaining notes are on the crystal's structure and ground state.", "The ground state's moments on plutonium are the spins alone, without the orbital moments that spin–orbit coupling brings. The real moments on plutonium, and their order, may be quite different, or they may vanish.", "A distortion to a lower symmetry strains the crystal by up to 0.6% and shifts atoms by up to 0.02 Å, which is averaged out in the structure that is given."]}, "run_times": {"this_property": ["HSE06 single point with band energies, 2 runs (18 atoms, 18 k-points, bands at 4 k-points, spin-polarised): 14 to 38 min each on 32 vCPUs (Intel Xeon).", "PBEsol+U single point, 2 runs (18 atoms, 4 k-points, spin-polarised): 27 to 42 s each on 4 vCPUs (Intel Xeon).", "PBEsol+U search for the lowest filling of the orbitals (18 atoms, 4 k-points, spin-polarised, light settings): 3.7 min on 4 vCPUs (Intel Xeon).", "Together these used 28 vCPU-hours."]}}